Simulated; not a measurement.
{"material": "amorphous Si₈₃Zr₁₇ oxynitride with 16% N", "family": "silicate glasses and oxynitrides", "design": {"base": "Si", "second": "Zr", "second_percent": 17, "third": null, "third_percent": 0, "fourth": null, "fourth_percent": 0, "nitrogen": 16}, "nominal_atomic_percent": {"N": 10.39, "O": 54.55, "Si": 29.1, "Zr": 5.96}, "method": "One cell of this glass, which learned potentials quenched from the melt and DFT then relaxed. One cell's values scatter about the glass's. Springs kept the hot anions from pairing. So fast a quench leaves more disorder than a real glass has, and the composition may really crystallise or unmix. VASP then calculated the cells in r²SCAN+rVV10 at one k-point, without spin. A cell counts as relaxed if no force is over 0.15 eV/Å. A learned potential proposes how the ions follow a strain or a field, and directions in which it slides are pinned. That can leave one cell's modulus a fifth too high. The moduli are Voigt's averages, an upper bound. Neighbours are counted within 1.32 times the cation's usual distance to its three nearest anions, and their means are over the cations. The mean bond length averages each kind of bond's median. The formation energy is from the elements' crystals and molecules, whose runs had their own cutoff and k-meshes, with no correction. The electrons' responses are plain r²SCAN's. The spectrum is of independent electrons on a finer mesh, with the empty bands raised by HSE06's shift. Tauc's line is fitted where α is 30,000 to 200,000 per cm, and no gap is given where it ends well below the cells' lowest transitions. The index is at 633 nm, from ε∞ in a finite field, with that spectrum's dispersion.", "check_against_measurements": {"summary": "Against measurements on dense films and bulk glasses of oxides and oxynitrides, this method's mean error, and its root-mean-square error in a change, were: density 1% low and 5% (45 cases); Young's modulus 18% low and 21% (29 cases); index 1% high and 3% (34 cases); dielectric constant κ 3% low and 37% (76 cases); Tauc gap 13% low and 23% (31 cases, and 1 with no value). Over amorphous materials of all sorts, they were 1% high and 2% for 50 bond lengths, and 1% high and 13% for 53 coordination numbers. No formation energy or thermal conductivity was compared.", "properties": {"density": {"bar": "met", "least_change_taken_as_resolved": "12%"}, "Young's modulus": {"bar": "missed, with an error in a change of 21% (23% among films), against a bar of 11% and 64% for predicting no change", "least_change_taken_as_resolved": "26%"}, "refractive index": {"bar": "missed, with an error in a change of 4.1% among films, against a bar of 3.5% and 19% for predicting no change", "least_change_taken_as_resolved": "7%"}, "dielectric constant κ": {"bar": "missed, with an error in a change of 37% (45% among films), against a bar of 15% and 90% for predicting no change", "least_change_taken_as_resolved": "57%"}, "Tauc gap": {"bar": "missed, with an error in a change of 23%, against a bar of 9% and 39% for predicting no change", "least_change_taken_as_resolved": "26%"}, "mean bond length": {"bar": "missed, with an error in a change of 2.7% among films, against a bar of 2% and 22% for predicting no change", "least_change_taken_as_resolved": "4%"}, "mean coordination number": {"bar": "missed, with an error in a change of 13% (15% among films), against a bar of 10% and 69% for predicting no change", "least_change_taken_as_resolved": "17%"}}}, "atoms_in_the_cell": {"N": 10, "O": 53, "Si": 28, "Zr": 6}, "density_g_per_cm3": 2.789, "youngs_modulus_gpa": 97.502, "mean_coordination": 4.294, "mean_bond_length_angstrom": 1.748, "formation_energy_ev_per_atom": -2.719, "static_dielectric_constant": 6.101, "refractive_index": 1.659, "tauc_gap_ev": 4.694, "bulk_modulus_gpa": 74.383, "shear_modulus_gpa": 38.041, "electronic_dielectric_constant": 2.693, "hse06_gap_between_levels_at_gamma_ev": 4.748, "failures": [], "structure_from_the_learned_potential": {"cubic_cell_side_angstrom": 11.152, "positions_angstrom": {"N": [[4.879, 8.932, 8.385], [10.409, 7.918, 9.97], [10.721, 10.692, 10.271], [8.268, 9.139, 0.091], [7.261, 7.27, 9.037], [5.61, 5.27, 9.995], [4.814, 9.244, 3.393], [4.223, 3.946, 3.187], [7.473, 7.925, 2.534], [3.721, 8.019, 5.917]], "O": [[3.538, 11.112, 7.449], [11.11, 7.328, 3.462], [2.789, 10.463, 1.937], [5.417, 5.496, 1.422], [1.477, 7.711, 7.994], [5.225, 6.41, 7.396], [1.654, 9.622, 6.269], [5.598, 7.866, 0.087], [2.407, 3.231, 5.022], [10.108, 6.529, 7.88], [1.127, 3.415, 7.223], [8.855, 1.484, 10.275], [3.938, 1.896, 0.071], [0.73, 8.855, 0.933], [8.372, 10.214, 6.323], [2.872, 4.527, 10.851], [0.531, 4.79, 9.359], [4.494, 0.935, 2.795], [5.992, 2.366, 4.42], [7.739, 3.714, 5.893], [6.788, 4.764, 3.656], [7.712, 6.368, 0.336], [7.583, 2.532, 8.263], [10.574, 2.564, 2.468], [3.206, 10.974, 4.693], [9.791, 7.206, 1.311], [7.265, 9.984, 4.098], [8.49, 9.827, 8.915], [8.495, 2.613, 3.766], [1.786, 5.33, 3.524], [9.868, 0.585, 7.905], [2.575, 7.81, 3.497], [8.659, 7.855, 5.103], [0.048, 2.218, 9.317], [10.92, 2.838, 5.027], [10.502, 9.129, 7.507], [2.782, 10.303, 9.866], [2.001, 2.89, 2.477], [0.466, 3.825, 0.564], [4.868, 6.564, 3.865], [6.302, 10.443, 1.579], [6.409, 2.438, 10.533], [0.989, 6.326, 0.243], [0.957, 1.213, 0.781], [5.311, 10.912, 9.85], [5.887, 2.658, 1.708], [9.777, 3.862, 7.69], [1.292, 6.96, 5.6], [9.715, 4.88, 3.76], [6.341, 8.476, 6.101], [7.516, 5.117, 7.928], [1.453, 1.055, 6.154], [8.568, 4.144, 10.148]], "Si": [[5.075, 2.42, 3.091], [8.194, 3.726, 7.398], [0.722, 2.575, 1.536], [4.039, 10.335, 8.837], [4.044, 7.941, 4.19], [11.014, 7.793, 8.284], [7.867, 2.708, 9.881], [9.35, 10.254, 7.566], [6.475, 9.359, 2.806], [7.256, 3.369, 4.422], [7.656, 9.101, 5.395], [2.515, 10.986, 6.164], [6.058, 6.326, 0.107], [8.227, 7.8, 1.055], [6.235, 5.993, 8.571], [9.976, 3.272, 3.768], [1.3, 4.844, 10.814], [10.205, 0.948, 9.498], [3.759, 10.637, 3.199], [2.559, 3.918, 3.574], [1.157, 2.604, 5.834], [5.054, 8.012, 6.99], [2.072, 8.07, 6.486], [0.066, 3.554, 8.407], [11.152, 7.574, 0.382], [5.338, 5.261, 3.077], [9.548, 9.488, 10.218], [1.376, 6.837, 3.986]], "Zr": [[5.536, 0.853, 0.495], [9.227, 6.815, 3.552], [8.895, 6.052, 9.413], [4.672, 3.736, 0.093], [6.528, 9.02, 9.843], [1.565, 10.56, 0.291]]}}, "structure_relaxed_by_dft": {"cubic_cell_side_angstrom": 11.14, "positions_angstrom": {"N": [[4.88, 8.917, 8.369], [10.409, 7.907, 9.974], [10.729, 10.677, 10.243], [8.269, 9.13, 0.092], [7.232, 7.262, 9.01], [5.596, 5.27, 9.986], [4.804, 9.238, 3.391], [4.222, 3.954, 3.183], [7.448, 7.909, 2.533], [3.706, 8.011, 5.909]], "O": [[3.541, 11.095, 7.422], [11.093, 7.321, 3.448], [2.821, 10.468, 1.897], [5.418, 5.502, 1.422], [1.48, 7.689, 7.996], [5.207, 6.392, 7.367], [1.639, 9.604, 6.265], [5.607, 7.884, 0.076], [2.402, 3.22, 5.005], [10.092, 6.514, 7.891], [1.135, 3.429, 7.214], [8.854, 1.471, 10.259], [3.919, 1.901, 0.072], [0.712, 8.863, 0.955], [8.362, 10.202, 6.317], [2.877, 4.544, 10.875], [0.56, 4.801, 9.359], [4.501, 0.938, 2.804], [5.983, 2.372, 4.433], [7.763, 3.732, 5.879], [6.787, 4.759, 3.648], [7.703, 6.366, 0.328], [7.577, 2.521, 8.251], [10.573, 2.536, 2.468], [3.171, 10.958, 4.671], [9.769, 7.2, 1.328], [7.259, 9.978, 4.086], [8.488, 9.817, 8.91], [8.48, 2.589, 3.754], [1.778, 5.323, 3.504], [9.869, 0.589, 7.891], [2.563, 7.808, 3.495], [8.651, 7.841, 5.103], [0.061, 2.23, 9.311], [10.896, 2.824, 5.034], [10.488, 9.108, 7.507], [2.781, 10.277, 9.839], [2.011, 2.881, 2.461], [0.462, 3.83, 0.574], [4.873, 6.567, 3.863], [6.287, 10.423, 1.569], [6.398, 2.421, 10.526], [0.993, 6.33, 0.283], [0.963, 1.212, 0.757], [5.301, 10.902, 9.831], [5.882, 2.658, 1.71], [9.771, 3.869, 7.7], [1.279, 6.938, 5.595], [9.71, 4.859, 3.747], [6.323, 8.465, 6.074], [7.489, 5.096, 7.931], [1.445, 1.056, 6.16], [8.552, 4.132, 10.143]], "Si": [[5.071, 2.424, 3.099], [8.191, 3.722, 7.392], [0.726, 2.567, 1.527], [4.04, 10.32, 8.811], [4.034, 7.937, 4.188], [11.006, 7.778, 8.292], [7.858, 2.69, 9.872], [9.346, 10.244, 7.555], [6.462, 9.341, 2.801], [7.257, 3.366, 4.419], [7.644, 9.093, 5.384], [2.498, 10.97, 6.152], [6.044, 6.336, 0.1], [8.208, 7.799, 1.06], [6.208, 5.98, 8.552], [9.966, 3.248, 3.762], [1.304, 4.855, 10.824], [10.214, 0.952, 9.484], [3.757, 10.626, 3.19], [2.558, 3.914, 3.56], [1.153, 2.604, 5.831], [5.045, 7.997, 6.972], [2.062, 8.051, 6.482], [0.079, 3.57, 8.405], [11.132, 7.569, 0.407], [5.338, 5.267, 3.072], [9.55, 9.482, 10.219], [1.368, 6.827, 3.978]], "Zr": [[5.511, 0.846, 0.504], [9.216, 6.796, 3.555], [8.859, 6.046, 9.413], [4.675, 3.738, 0.095], [6.539, 9.036, 9.813], [1.566, 10.545, 0.273]]}}, "run_times": ["melt and quench on the learned potential PET-MAD-S 1.6 (with VASP's single points, to correct its pressure), 6 runs (97 to 100 atoms): 4,090 to 4,851 s each on 4 vCPUs (Intel Xeon).", "r²SCAN+rVV10 relaxation in VASP, 6 runs (97 to 100 atoms): 216 to 1,030 s each on 16 vCPUs (AMD EPYC, Intel Xeon).", "r²SCAN response to a field in VASP, 4 runs (97 to 100 atoms): 835 to 1,590 s each on 16 vCPUs (AMD EPYC, Intel Xeon).", "r²SCAN+rVV10 force constants in VASP, 4 runs (97 to 100 atoms): 468 to 809 s each on 16 vCPUs (AMD EPYC).", "r²SCAN+rVV10 elastic constants in VASP, 6 runs (97 to 100 atoms): 636 to 1,233 s each on 16 vCPUs (AMD EPYC, Intel Xeon).", "HSE06 levels in VASP, 4 runs (97 to 100 atoms): 99 to 171 s each on 16 vCPUs (Intel Xeon).", "r²SCAN optical spectrum in VASP, 4 runs (97 to 100 atoms): 417 to 879 s each on 16 vCPUs (AMD EPYC, Intel Xeon).", "r²SCAN response to a field in VASP (again, by damped steps, as the Born charges had missed their sum rule), 2 runs (97 atoms): 1,877 to 2,568 s each on 16 vCPUs (AMD EPYC, Intel Xeon)."]}